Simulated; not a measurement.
{"series": "Capture at the levels of Mg_C in diamond", "what_changes": "the charge", "about": "These values are gathered from the members' own records, and the series may have further members that aren't given here. A pair of members is compared in the methods that have both. The methods disagree on it if two put it in opposite orders, each by more than any stated margin, and it's otherwise too close to tell if one is within that margin. Signs are counted likewise. A percentage is null where the mean size is within the margin. Agreement between methods doesn't show that they're right.", "quantities": [{"quantity": "the level above the valence band, in eV", "methods_and_checks": ["DFT, in supercells of 120 to 224 sites, with the screened hybrid HSE06, r²SCAN with 1/ε∞ of exact exchange (DD-r²SCAN), the middle-range hybrid HISS and plain r²SCAN. Each has its own band edges and its own curves, along the line between the two charges' minima. A small v is a vacancy. HSE06's levels passed their lab check, missing 55 measured ones, mostly in Si, Ge and GaN, by 0.13 eV on average (10% of the gap), while HISS's and r²SCAN's failed it. HSE06's differences within a host missed by 0.14 eV, nearly their own mean size, its only three in oxides were about 0.4 eV too shallow, and no gate oxide or silicon nitride was checked."], "members": [{"member": "(+1/0)", "HSE06": 1.32, "DD-r²SCAN": 1.45, "HISS": 1.59, "r²SCAN": 0.88}, {"member": "(0/-1)", "note": "Its own record has further notes.", "HSE06": 2.1, "DD-r²SCAN": 2.24, "HISS": 2.38, "r²SCAN": 1.67}, {"member": "(-1/-2)", "HSE06": 2.93, "DD-r²SCAN": 3.07, "HISS": 3.26, "r²SCAN": 2.52}], "agreement": {"margin": 0.03, "all methods": {"on_each_member's_sign": {"agree": 3, "disagree": 0}, "on_each_pair's_order": {"agree": 3, "disagree": 0}}, "DD-r²SCAN against HSE06": {"on_each_member's_sign": {"agree": 3, "disagree": 0}, "on_each_pair's_order": {"agree": 3, "disagree": 0}, "mean_difference": 0.137, "mean_absolute_difference_as_percent_of_the_mean_size": 6.5, "mean_absolute_difference_in_changes_between_members_as_percent_of_their_mean_size": 0.6}, "HISS against HSE06": {"on_each_member's_sign": {"agree": 3, "disagree": 0}, "on_each_pair's_order": {"agree": 3, "disagree": 0}, "mean_difference": 0.293, "mean_absolute_difference_as_percent_of_the_mean_size": 13.9, "mean_absolute_difference_in_changes_between_members_as_percent_of_their_mean_size": 3.7}, "r²SCAN against HSE06": {"on_each_member's_sign": {"agree": 3, "disagree": 0}, "on_each_pair's_order": {"agree": 3, "disagree": 0}, "mean_difference": -0.427, "mean_absolute_difference_as_percent_of_the_mean_size": 20.2, "mean_absolute_difference_in_changes_between_members_as_percent_of_their_mean_size": 1.9}}}, {"quantity": "the mean of the two charges' relaxation energies, in eV", "methods_and_checks": ["DFT, in supercells of 120 to 224 sites, with the screened hybrid HSE06, r²SCAN with 1/ε∞ of exact exchange (DD-r²SCAN), the middle-range hybrid HISS and plain r²SCAN. Each has its own band edges and its own curves, along the line between the two charges' minima. A small v is a vacancy. These missed their lab check: 20 in HSE06, mostly in GaN, were too large by 0.17 eV on average (53% of their mean), as an offset and not a factor, though changes within a host were good to 28%."], "members": [{"member": "(+1/0)", "HSE06": 0.15, "DD-r²SCAN": 0.17, "HISS": 0.2, "r²SCAN": 0.08}, {"member": "(0/-1)", "note": "Its own record has further notes.", "HSE06": 0.12, "DD-r²SCAN": 0.16, "HISS": 0.19, "r²SCAN": 0.05}, {"member": "(-1/-2)", "note": "r²SCAN's rests on an extended curve.", "HSE06": 0.14, "DD-r²SCAN": 0.16, "HISS": 0.18, "r²SCAN": 0.04}], "agreement": {"margin": 0.03, "all methods": {"on_each_member's_sign": {"agree": 3, "disagree": 0}, "on_each_pair's_order": {"agree": 0, "disagree": 0, "too_close_to_tell": 3}}, "DD-r²SCAN against HSE06": {"on_each_member's_sign": {"agree": 3, "disagree": 0}, "on_each_pair's_order": {"agree": 0, "disagree": 0, "too_close_to_tell": 3}, "mean_difference": 0.0267, "mean_absolute_difference_as_percent_of_the_mean_size": 19.5, "mean_absolute_difference_in_changes_between_members_as_percent_of_their_mean_size": null}, "HISS against HSE06": {"on_each_member's_sign": {"agree": 3, "disagree": 0}, "on_each_pair's_order": {"agree": 0, "disagree": 0, "too_close_to_tell": 3}, "mean_difference": 0.0533, "mean_absolute_difference_as_percent_of_the_mean_size": 39.0, "mean_absolute_difference_in_changes_between_members_as_percent_of_their_mean_size": null}, "r²SCAN against HSE06": {"on_each_member's_sign": {"agree": 3, "disagree": 0}, "on_each_pair's_order": {"agree": 0, "disagree": 0, "too_close_to_tell": 3}, "mean_difference": -0.08, "mean_absolute_difference_as_percent_of_the_mean_size": 58.5, "mean_absolute_difference_in_changes_between_members_as_percent_of_their_mean_size": null}}}]}